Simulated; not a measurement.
{"formula": "C6H19N4O7P", "space_group": "P2_1", "property": "Bader charges", "method": {"name": "r²SCAN+rVV10, with Bader's analysis of the density", "program": "our DFT code", "known_error": "In our tests on over 100 crystals, our DFT code's and VASP's mean charges of an element differed by 0.01 e in the median, and by about 0.3 e at most, in perchlorates, where our DFT code's match a calculation with all the electrons."}, "notes": ["Sites are numbered by element in the order of the structure's list, and are given only where an element's atoms differ by 0.05 e or more.", "A Bader charge is not an oxidation state: in a salt it's usually smaller, and in an alloy it also counts how the atoms share the space.", "Our own script averages the atoms' charges, and gives any maximum of the density on a bond between two like atoms of a non-metal or metalloid to those atoms.", "The remaining notes are on the crystal's structure and ground state.", "In a crystal of molecules, the gap in r²SCAN+rVV10 was typically 35 to 45% narrower than by G₀W₀ in our tests."], "structure": {"cell": {"a": 7.228, "b": 7.913, "c": 10.439, "beta": 97.53}, "sites": [["C", "2a", 0.0576, 0, 0.4598], ["C", "2a", 0.1175, 0.8129, 0.274], ["C", "2a", 0.1649, 0.6692, 0.6904], ["C", "2a", 0.1983, 0.8885, 0.4031], ["C", "2a", 0.2617, 0.714, 0.2099], ["C", "2a", 0.305, 0.5426, 0.2745], ["H", "2a", 0.0023, 0.2314, 0.7158], ["H", "2a", 0.0687, 0.6156, 0.058], ["H", "2a", 0.0656, 0.9145, 0.2077], ["H", "2a", 0.0655, 0.427, 0.5255], ["H", "2a", 0.0782, 0.8757, 0.7854], ["H", "2a", 0.1044, 0.2294, 0.3668], ["H", "2a", 0.1196, 0.0485, 0.5536], ["H", "2a", 0.1635, 0.8055, 0.0282], ["H", "2a", 0.2461, 0.7898, 0.4729], ["H", "2a", 0.2915, 0.2653, 0.1894], ["H", "2a", 0.2942, 0.6265, 0.0292], ["H", "2a", 0.3027, 0.4638, 0.6221], ["H", "2a", 0.3206, 0.9655, 0.3907], ["H", "2a", 0.3172, 0.8372, 0.8106], ["H", "2a", 0.3859, 0.3742, 0.959], ["H", "2a", 0.3916, 0.786, 0.2142], ["H", "2a", 0.4085, 0.3522, 0.46], ["H", "2a", 0.4313, 0.5951, 0.736], ["H", "2a", 0.4297, 0.2, 0.5611], ["P", "2a", 0.3184, 0.1162, 0.0101], ["O", "2a", 0.1381, 0.0195, 0.9882], ["O", "2a", 0.1931, 0.4233, 0.2377], ["O", "2a", 0.2904, 0.2847, 0.9301], ["O", "2a", 0.3434, 0.2848, 0.5189], ["O", "2a", 0.3676, 0.1706, 0.1578], ["O", "2a", 0.4427, 0.5308, 0.3599], ["O", "2a", 0.4867, 0.0183, 0.9788], ["N", "2a", -0.0028, 0.6432, 0.6238], ["N", "2a", 0.1912, 0.6877, 0.0713], ["N", "2a", 0.1883, 0.8023, 0.7702], ["N", "2a", 0.3095, 0.5696, 0.6788]], "relaxed_in": "r²SCAN+rVV10", "starting_structure": "a measured one from the Crystallography Open Database"}, "values": {"mean_charges_e": {"C": 0.72, "H": 0.36, "P": 3.87, "O": -1.41, "N": -1.29}, "charges_of_unlike_sites_e": {"C1": 0.38, "C2": 0.01, "C3": 1.83, "C4": 0.03, "C5": 0.31, "C6": 1.74, "H1": 0.02, "H2": 0.54, "H3": 0.05, "H4": 0.06, "H5": 0.51, "H6": 0.49, "H7": 0.05, "H8": 0.52, "H9": 0.02, "H10": 0.66, "H11": 0.5, "H12": 0.52, "H13": 0.02, "H14": 0.48, "H15": 0.67, "H16": 0.06, "H17": 0.62, "H18": 0.51, "H19": 0.63, "O1": -1.54, "O2": -1.29, "O3": -1.48, "O4": -1.27, "O5": -1.48, "O6": -1.27, "O7": -1.55, "N1": -1.31, "N2": -1.19, "N3": -1.31, "N4": -1.36}, "mean_basin_volumes_Å3": {"C": 6.5, "H": 3.7, "P": 2.9, "O": 17.4, "N": 14.8}}, "ground_state": {"method": "r²SCAN+rVV10", "program": "our DFT code", "energy_above_hull_meV_per_atom": 80, "magnetic_order": "none"}, "run_times": {"this_property": ["Our DFT code, r²SCAN+rVV10 single point with Bader charges (74 atoms, 72 k-points): 35 s on 16 vCPUs (AMD EPYC)."]}}